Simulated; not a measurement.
{"formula": "RbAcSnSe3", "space_group": "P2_1/m", "property": "Mössbauer parameters", "of": {"nucleus": "119Sn"}, "method": {"name": "r²SCAN+rVV10", "program": "dft", "known_error": "In our tests its isomer shifts missed 27 measured ones by 0.12 mm/s on average, and its splittings were typically a quarter off, and too large for tin(II)."}, "notes": ["The parameters are for atoms at rest. Velocities are for the γ ray of 23.87 keV. The splitting has the sign of eQVzz, for the excited level's tabulated quadrupole moment Q of −132 mb (Stone, IAEA, INDC(NDS)-0833, 2021).", "The isomer shift is against CaSnO₃ or SnO₂, from the density at the nucleus by a straight line that is fitted to the measured shifts of 27 sites. How well it ranks similar crystals hasn't been tested.", "Spin–orbit coupling is left out, which can move the gradients at and beside Sn. In our tests it moved some heavy elements' by next to nothing, and Bi's in Bi₂Se₃ by over half.", "The remaining notes are on the crystal's structure and ground state.", "The gap in r²SCAN+rVV10 is typically 20 to 30% too narrow, by our tests."], "values": {"sites": {"Sn": {"isomer_shift_mm_per_s": 2.89, "quadrupole_splitting_mm_per_s": 0.98, "Vzz_1e21_V_per_m2": -11.8, "asymmetry": 0.09, "Vzz_axis": "at 37° to its shortest bond (to Se)"}}}, "structure": {"cell": {"a": 8.855, "b": 4.37, "c": 11.714, "beta": 104.44}, "sites": [["Rb", "2e", 0.2536, 0.25, 0.2865], ["Ac", "2e", 0.6622, 0.25, 0.1503], ["Sn", "2e", 0.1328, 0.25, 0.5602], ["Se", "2e", 0.0781, 0.25, 0.7718], ["Se", "2e", 0.5888, 0.25, 0.8807], ["Se", "2e", 0.6642, 0.25, 0.419]], "relaxed_in": "r²SCAN+rVV10", "starting_structure": "a calculated one from the Alexandria database"}, "ground_state": {"method": "r²SCAN+rVV10", "program": "dft", "energy_above_hull_meV_per_atom": 61, "magnetic_order": "none"}, "notes_on_the_results": {"notes": ["By Löwdin's projections, Sn's valence shell holds 1.66 s and 2.03 p electrons, of which the p orbital along the axis of Vzz holds 0.76 electrons, and the two across it 0.64 each on average. These counts move charge from anions to cations, so they compare only between sites with like neighbours, and to about 0.03 electron. In our tests an imbalance of under 0.2 electron followed the gradient poorly. In a few test crystals an s electron was worth about +3.6 mm/s of shift, and a p electron −0.4."]}, "run_times": {"this_property": ["r²SCAN+rVV10 single point with electric field gradients (12 atoms, 100 k-points): 32 s on 16 vCPUs (Intel Xeon).", "r²SCAN+rVV10 single point (12 atoms, 100 k-points): 37 s on 16 vCPUs (Intel Xeon).", "Together these used 18 vCPU-minutes."]}}